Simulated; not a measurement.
{"material": "amorphous Ga₃₀As₅S₆₅", "nominal_atomic_percent": {"As": 5.0, "Ga": 30.0, "S": 65.0}, "how_its_cells_were_made": "A learned potential (a NEP) cooled 6 melts of about 100 atoms (starting temperature 1200 K) at 0.7 K/ps, under 0.3 GPa, and another, PET-MAD, annealed them. VASP, in r²SCAN+rVV10 without spin, then relaxed each glass's atoms and volume at 0 K. The melts were cooled under a load, which was chosen to bring six trial glasses near their measured densities. So fast a quench leaves more disorder than a real glass has, and the composition may really crystallise or unmix.", "cell": "Number 6 of 6. One cell's values scatter about the glass's.", "atoms_in_the_cell": {"As": 5, "Ga": 31, "S": 67}, "structure": {"method": "A learned potential's quench, last relaxed in r²SCAN+rVV10 by our DFT code.", "cubic_cell_side_angstrom": 13.552, "positions_angstrom": {"As": [[2.2, 11.98, 9.24], [4.71, 11.26, 9.21], [9.8, 3.87, 9.64], [11.48, 7.18, 12.22], [2.63, 5.5, 6.54]], "Ga": [[2.98, 8.01, 4.81], [10.42, 12.31, 9.67], [3.92, 11.88, 12.63], [7.35, 5.9, 11.35], [7.14, 2.28, 6.92], [9.3, 8.57, 10.23], [1.68, 4.08, 0.45], [1.48, 1.93, 5.05], [3.62, 2.16, 8.46], [2.57, 8.86, 8.13], [8.49, 7.95, 4.54], [12.18, 0.2, 12.57], [8.67, 0.46, 12.14], [7.02, 2.92, 3.66], [5.85, 9.16, 2.73], [9.68, 3.41, 4.99], [12.51, 12.1, 2.23], [7.25, 5.7, 1.84], [1.63, 1.61, 11.47], [6.8, 11.9, 0.65], [11.43, 10.27, 12.89], [1.08, 1.44, 1.63], [11.75, 6.27, 8.12], [4.31, 2.31, 5.52], [9.74, 0.44, 2.2], [6.44, 2.65, 10.81], [7.87, 11.17, 4.01], [10.34, 13.38, 5.87], [0.09, 8.15, 5.49], [9.47, 10.13, 7.02], [4.59, 5.6, 12.96]], "S": [[11.41, 0.01, 3.75], [10.25, 6.45, 3.56], [6.45, 9.69, 0.7], [3.33, 7.39, 11.78], [1.45, 6.9, 11.45], [6.56, 7.12, 3.55], [10.38, 1.13, 0.1], [12.95, 2.58, 5.75], [1.36, 10.0, 9.69], [3.21, 5.52, 1.13], [4.98, 3.57, 7.32], [2.67, 2.05, 13.5], [12.98, 1.8, 11.26], [12.9, 2.85, 7.79], [7.62, 4.27, 5.48], [9.72, 8.69, 12.52], [11.56, 7.86, 9.95], [9.61, 0.75, 10.11], [11.72, 7.79, 6.45], [8.32, 8.25, 6.72], [7.38, 7.54, 9.87], [1.55, 0.3, 3.5], [13.53, 3.4, 1.68], [9.54, 5.91, 1.7], [3.34, 8.6, 2.59], [12.95, 9.05, 3.42], [5.25, 0.93, 9.66], [4.86, 13.1, 0.62], [1.3, 6.37, 4.74], [5.73, 10.61, 4.38], [5.94, 3.9, 2.02], [9.17, 2.57, 2.9], [1.83, 9.59, 6.04], [5.33, 4.69, 10.99], [6.16, 1.2, 4.87], [2.81, 10.58, 2.07], [8.12, 11.88, 12.39], [6.54, 6.69, 13.42], [12.99, 8.61, 13.12], [0.39, 10.78, 3.49], [2.49, 10.24, 0.13], [4.77, 9.42, 8.04], [8.5, 12.05, 6.06], [7.76, 12.93, 2.51], [2.92, 3.49, 4.24], [11.68, 12.56, 7.6], [9.63, 1.84, 6.65], [0.74, 5.12, 11.96], [9.31, 4.83, 11.66], [6.56, 0.28, 8.21], [2.85, 0.87, 6.71], [11.29, 4.91, 4.51], [7.63, 3.52, 9.04], [9.72, 5.42, 8.02], [5.09, 10.53, 11.24], [11.73, 10.51, 7.04], [0.18, 13.1, 0.59], [9.33, 9.62, 3.37], [2.2, 12.84, 11.34], [12.03, 11.79, 11.26], [13.47, 4.77, 8.26], [2.46, 3.13, 10.05], [2.09, 6.69, 8.46], [8.92, 10.63, 9.26], [4.42, 6.73, 5.93], [7.12, 1.97, 12.76], [10.77, 11.2, 1.22]]}}, "density": {"method": "The volume that VASP's r²SCAN+rVV10 gave after the learned potential's quench.", "known_error": "It was about 4% under the measured density in 32 chalcogenide glasses and films.", "g_per_cm3": 3.12}, "thermal_conductivity": {"method": "Calculated by the harmonic theory of Allen and Feldman, in r²SCAN+rVV10 without spin, by our plane-wave PAW DFT code. That relaxed the cell's atoms again at its volume, to 0.003 eV/Å, and found its force constants by perturbation theory, at 420 eV and Γ. They were interpolated to 4×4×4 wavevectors. The long-ranged forces of the Born charges are left out in this cell, where the filled and empty levels at that k-point, which may be a defect's, lie within 0.5 eV, and the levels there are smeared by 0.05 eV. A mode's diffusivity sums its couplings to the others by the heat flux, and we gave that sum's delta function a Gaussian's standard deviation of 0.6 meV, which is four spacings of the lower half of the modes. The modes have Bose–Einstein statistics, and the structure is frozen at every temperature. Anharmonicity, the long free paths of sound waves, any electrons' heat and a film's interfaces are left out.", "known_error": "It usually reads low, and it failed its check on changes. For about 35 chalcogenide glasses and films at room temperature, it gave a median of about 0.75 of the measured value, and 0.6 to 1.15 for eight in ten. Most bulk selenides read about 0.7, as did Ge₂Sb₂Te₅, the best-measured film, while one laboratory's films and two Te-rich glasses mostly read high. It followed the changes among bulk Ge–Ga–Se glasses, but among like tellurides it did worse than assuming none. Other temperatures are unchecked, and many such glasses soften or crystallise below 600 K.", "at_300_k_w_per_m_k": 0.235, "along_x_y_and_z_at_300_k_w_per_m_k": [0.197, 0.23, 0.278], "by_temperature_w_per_m_k": {"100 K": 0.192, "150 K": 0.214, "200 K": 0.225, "250 K": 0.231, "300 K": 0.235, "400 K": 0.239, "500 K": 0.241, "600 K": 0.242}}, "run_times": ["r²SCAN+rVV10 relaxation, perturbation theory and Allen–Feldman sums in our DFT code (103 atoms): 1,695 s on 16 vCPUs (AMD EPYC)."]}